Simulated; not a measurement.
{"series": "Loss of Br from ZrBr3Z as a radical, in the gas", "what_changes": "the ligand Z, which stays", "about": "These values are gathered from the members' own records, and the series may have further members that aren't given here. A pair of members is compared in the methods that have both. The methods disagree on it if two put it in opposite orders, each by more than any stated margin, and it's otherwise too close to tell if one is within that margin. Signs are counted likewise. A percentage is null where the mean size is within the margin. Agreement between methods doesn't show that they're right.", "quantities": [{"quantity": "the reaction's enthalpy at 298 K, in kJ/mol", "methods_and_checks": ["Single points, in Gaussian bases, on PBE0-D3(BJ) structures, with shared vibrational and spin–orbit terms. CCSD(T) is in a triple-zeta basis, with MP2's correction to quadruple zeta. A member may never have been made. The check that follows covers only the members that are marked as within it. On 30 measured transition metals' bond enthalpies (nearly all to F, Cl or methyl, and none of them to Zr or Hf), ωB97M-V is off by a mean of 18 kJ/mol (4.8%), and passes the marks that were set beforehand."], "members": [{"member": "ZrCpBr3 (Z = Cp)", "ωB97M-V": 377.6, "PBE0-D3(BJ)": 387.7, "r²SCAN-D4": 393.5, "ωB97M(2)": 392.7, "CCSD(T)": 391.8}, {"member": "Zr(MeCp)Br3 (Z = MeCp, methylcyclopentadienyl)", "ωB97M-V": 379.7, "PBE0-D3(BJ)": 389.7, "r²SCAN-D4": 394.8, "ωB97M(2)": 394.8, "CCSD(T)": 393.8}, {"member": "ZrBr4 (Z = Br)", "ωB97M-V": 391.9, "PBE0-D3(BJ)": 405.1, "r²SCAN-D4": 413.0, "ωB97M(2)": 406.5, "CCSD(T)": 406.3}], "agreement": {"margin": 4.0, "all methods": {"on_each_member's_sign": {"agree": 3, "disagree": 0}, "on_each_pair's_order": {"agree": 2, "disagree": 0, "too_close_to_tell": 1}}, "PBE0-D3(BJ) against ωB97M-V": {"on_each_member's_sign": {"agree": 3, "disagree": 0}, "on_each_pair's_order": {"agree": 2, "disagree": 0, "too_close_to_tell": 1}, "mean_difference": 11.1, "mean_absolute_difference_as_percent_of_the_mean_size": 2.9, "mean_absolute_difference_in_changes_between_members_as_percent_of_their_mean_size": 22.4}, "r²SCAN-D4 against ωB97M-V": {"on_each_member's_sign": {"agree": 3, "disagree": 0}, "on_each_pair's_order": {"agree": 2, "disagree": 0, "too_close_to_tell": 1}, "mean_difference": 17.4, "mean_absolute_difference_as_percent_of_the_mean_size": 4.5, "mean_absolute_difference_in_changes_between_members_as_percent_of_their_mean_size": 42.0}, "ωB97M(2) against ωB97M-V": {"on_each_member's_sign": {"agree": 3, "disagree": 0}, "on_each_pair's_order": {"agree": 2, "disagree": 0, "too_close_to_tell": 1}, "mean_difference": 14.9, "mean_absolute_difference_as_percent_of_the_mean_size": 3.9, "mean_absolute_difference_in_changes_between_members_as_percent_of_their_mean_size": 3.5}, "CCSD(T) against ωB97M-V": {"on_each_member's_sign": {"agree": 3, "disagree": 0}, "on_each_pair's_order": {"agree": 2, "disagree": 0, "too_close_to_tell": 1}, "mean_difference": 14.2, "mean_absolute_difference_as_percent_of_the_mean_size": 3.7, "mean_absolute_difference_in_changes_between_members_as_percent_of_their_mean_size": 2.1}}}, {"quantity": "the length of the bond that breaks, in Å", "methods_and_checks": ["Relaxed in PBE0-D3(BJ), in the DFT code. On 33 measured gas-phase bond lengths, PBE0-D3(BJ) is off by a mean of 0.009 Å (0.5%), and passes the marks that were set beforehand."], "members": [{"member": "ZrCpBr3 (Z = Cp)", "PBE0-D3(BJ)": 2.506}, {"member": "Zr(MeCp)Br3 (Z = MeCp, methylcyclopentadienyl)", "PBE0-D3(BJ)": 2.511}, {"member": "ZrBr4 (Z = Br)", "PBE0-D3(BJ)": 2.463}]}]}